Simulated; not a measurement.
{"formula": "EuTe", "space_group": "Fm-3m", "property": "the elastic constants, and the bulk, shear and Young's moduli", "method": {"name": "small strains, starting from the crystal as relaxed in r²SCAN+D3", "program": "our DFT code", "run_in": "r²SCAN+D3", "as_run": ["Our DFT code strained the relaxed crystal, in r²SCAN+D3."], "in_general": "The cell is strained slightly along each independent direction, its atoms are relaxed, and the elastic constants are read from the stresses, in the ground state's own method and magnetic order. The moduli are Hill's means for a dense polycrystal at 0 K. They say how a perfect crystal gives at first, and nothing of when it yields or breaks. Our DFT code, VASP or ABINIT gives the forces and stresses, and our own scripts fit the constants to them. Outside our DFT code they also relax the atoms, and they correct VASP's stress for its cutoff.", "caveats": ["The ground state's runs didn't search the filling of the open d or f shell, so a state of lower energy, perhaps with a gap, may have been missed."]}, "notes": ["Our DFT code strained the relaxed crystal, in r²SCAN+D3."], "structure": {"cell": {"a": 6.51}, "sites": [["Eu", "4a", 0, 0, 0], ["Te", "4b", 0.5, 0.5, 0.5]], "relaxed_in": "r²SCAN+D3", "starting_structure": "a measured one from the Crystallography Open Database"}, "values": {"bulk_modulus_in_GPa": 37, "shear_modulus_in_GPa": 27, "Young's_modulus_in_GPa": 64}, "notes_on_the_results": {"notes": ["Elastic constants in GPa (atoms relaxed under strains of about 2%): C₁₁ = 102, C₁₂ = 4.7, C₄₄ = 17.2.", "A polycrystal, by Hill's mean: bulk modulus 37.2 GPa, shear modulus 26.5 GPa, Young's modulus 64.3 GPa, Poisson's ratio 0.21."]}, "run_times": {"this_calculation": ["Our DFT code, r²SCAN+D3 relaxation in a fixed cell for the elastic constants, 3 runs (2 atoms, 18×18×18 k-mesh, spin-polarised, 1 step): 34 s to 2.9 min each on 16 vCPUs (Intel Xeon), summing to 5.6 min."]}}